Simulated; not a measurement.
{"formula": "Y3Al5O12", "space_group": "Ia-3d", "property": "relaxed structure and ground state", "method": {"name": "r²SCAN", "program": "ABINIT 10.8.3", "in_general": "The crystal is relaxed with density functional theory in ABINIT, a plane-wave PAW code, using r²SCAN, a meta-GGA functional, with spin. DFT starts from a learned potential's guess (PET-MAD or PET-OMat) where that lies near the starting structure, and from the starting structure too where the guess goes far. A few collinear magnetic orders are tried wherever a moment survives, and the relaxation keeps the starting symmetry unless such an order lowers it. All this is at 0 K, for perfectly ordered crystals, without zero-point energy, spin–orbit coupling, a Hubbard U or long-range dispersion forces. ABINIT's PAW files are the JTH set, which was made with PBE.", "caveats": ["With this program's PAW files, the formation energies of some oxides, nitrides and fluorides lay 0.04 to 0.07 eV per atom from another program's in tests."]}, "structure": {"cell": {"a": 12.011}, "sites": [["Y", "24c", 0.125, 0, 0.25], ["Al", "16a", 0, 0, 0], ["Al", "24d", 0.375, 0, 0.25], ["O", "96h", 0.0306, 0.0505, 0.649]], "relaxed_in": "r²SCAN", "starting_structure": "a measured one from the Crystallography Open Database", "before_relaxation": {"space_group": "Ia-3d", "cell": {"a": 12}, "sites": [["Y", "24c", 0.125, 0, 0.25], ["Al", "16a", 0, 0, 0], ["Al", "24d", 0.375, 0, 0.25], ["O", "96h", 0.0303, 0.0506, 0.6488]]}}, "values": {"volume_Å3_per_atom": 10.83, "density_g_per_cm3": 4.55, "formation_energy_eV_per_atom": -3.569, "band_gap_eV": 5.11, "least_direct_gap_eV": 5.11, "magnetic_order": "none"}, "measured": ["Measured at an unlisted temperature: a = 12.000 Å (Dobrzycki et al., Inorganic Chemistry, 2004; COD 4312143). The relaxed volume is 0.3% larger. In the measured cell, the relaxed fractional coordinates put every atom within 0.01 Å of its measured place."], "notes_on_the_results": {"notes": ["Relaxed Y₃Al₅O₁₂: space group Ia-3d, 80 atoms in the primitive cell, 10.83 Å³ per atom, 4.55 g/cm³", "Neighbours: Y has 8 O (4 at 2.31 and 4 at 2.44 Å). Al1 has 6 O at 1.92 Å [AlO₆ octahedron, angles 87 to 93°]. Al2 has 4 O at 1.77 Å [AlO₄ tetrahedron, angles 100 to 114°]. O has 2 Al at 1.77 and 1.92 Å (131° apart) and 2 Y at 2.31 and 2.44 Å. The shortest Y–Al distance is 3.00 Å, Al–Al 3.36 Å and Y–Y 3.68 Å.", "Formation energy: −3.569 eV per atom, from hcp Y (space group P6_3/mmc, ferromagnetic in r²SCAN, unlike the real metal; the moments lower it by about 40 meV per atom), fcc Al (space group Fm-3m) and O₂ molecules.", "Magnetism: no moments survive from a start with parallel spins.", "Band gap (r²SCAN): 5.11 eV, direct, at Γ."]}, "run_times": {"this_calculation": ["The learned potential PET-MAD, first guess at the structure, which DFT may not use (80 atoms): 15 s on 4 vCPUs (AMD EPYC).", "ABINIT, r²SCAN single point, 2 runs (80 atoms): 14 min (3×3×3 k-mesh) and 20 min (2×2×2 k-mesh, spin-polarised, light settings) on 16 vCPUs.", "The learned potential PET-OMat, finite-difference Hessian to precondition DFT's relaxation (80 atoms): 18 s on 4 vCPUs (AMD EPYC).", "ABINIT, r²SCAN relaxation (80 atoms, 2×2×2 k-mesh, 2 steps): 17 min on 16 vCPUs (Intel Xeon).", "ABINIT, r²SCAN single point with band energies (80 atoms, 3×3×3 k-mesh, bands at 10 k-points): 31 min on 16 vCPUs (AMD EPYC).", "Together these used 22 vCPU-hours."]}}